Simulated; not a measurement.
{"formula": "Rb4CaCl6", "space_group": "R-3c", "property": "relaxed structure and formation energy", "method": {"name": "r²SCAN+rVV10", "program": "dft"}, "notes": ["A learned potential took the relaxation's first steps, and DFT finished it. No distortion of lower symmetry was looked for, except any that an order of spins or orbitals brings, so the crystal may be unstable against one.", "The hull is built from a list of measured and predicted phases of these elements, in the same method. Most of those were relaxed by a learned potential and then loosely by DFT, which in a few left the potential's cell as it was.", "A label such as Rb1 counts that element's sites, in the structure's order.", "The formation energy is relative to bcc Rb, fcc Ca and Cl₂ molecules.", "Our list of phases has no other structure of this formula, so none was compared.", "The gap of a halide in r²SCAN+rVV10 is typically 25 to 35% too narrow, by our tests."], "structure": {"cell": {"a": 12.448, "c": 15.629}, "sites": [["Rb", "6a", 0, 0, 0.25], ["Rb", "18e", 0.3725, 0, 0.25], ["Ca", "6b", 0, 0, 0], ["Cl", "36f", 0.0284, 0.1908, 0.3987]], "relaxed_in": "r²SCAN+rVV10", "before_relaxation": {"source": "a calculated one from the Alexandria database", "space_group": "R-3c", "cell": {"a": 12.816, "c": 15.949}, "sites": [["Rb", "6a", 0, 0, 0.25], ["Rb", "18e", 0.3702, 0, 0.25], ["Ca", "6b", 0, 0, 0], ["Cl", "36f", 0.028, 0.1876, 0.3996]]}}, "values": {"formation_energy_eV_per_atom": -2.455, "energy_above_hull_meV_per_atom": 0, "cohesive_energy_eV_per_atom": 3.67, "band_gap_eV": 5.66, "gap_is_direct": true, "least_direct_gap_eV": 5.66, "density_g_per_cm3": 2.82, "volume_Å3_per_atom": 31.78, "magnetic_order": "none", "dimensions_of_bonding": 3, "is_polar": false, "nearest_neighbours_Å": {"Ca–Cl": 2.73, "Rb–Cl": 3.21}, "neighbours": {"Rb1": "6 Cl at 3.21 Å [distorted RbCl₆ trigonal prism]", "Rb2": "8 Cl at 3.35 to 3.49 Å", "Ca": "6 Cl at 2.73 Å [CaCl₆ octahedron]", "Cl": "1 Ca at 2.73 Å and 5 Rb at 3.21 to 3.49 Å"}, "shortest_distances_of_other_pairs_Å": {"Rb–Ca": 3.91}, "lowest_mixture_of_other_formulas": [{"formula": "RbCl", "space_group": "Pm-3m", "share_of_atoms": 0.545, "formation_energy_eV_per_atom": -2.282, "structure_is_from": "the Materials Project"}, {"formula": "RbCaCl3", "space_group": "Pnma", "share_of_atoms": 0.455, "formation_energy_eV_per_atom": -2.646, "structure_is_from": "Alexandria"}], "energy_above_that_mixture_meV_per_atom": -8}, "notes_on_the_results": {"notes": ["The RbCl in the mixture lies 5 meV per atom below its usual form, which is in space group Fm-3m (COD 9009736).", "The relaxed crystal is itself among the listed phases, one from Alexandria.", "No moments survive from a start with parallel spins.", "The band gap is direct, at Γ."], "on_the_method": {"known_error": "On compounds with a large volume per atom in our tests, it missed measured formation enthalpies by 0.06 eV per atom and volumes by 1.7% on average. Its competing phases and elements may have used any of our builds. Put on one zero, their energies agreed within 0.13 meV per atom in nine of ten, but about one magnetic run in fifty ended in another state."}}, "run_times": {"relaxation_and_ground_state": ["The learned potential PET-MAD, first guess at the structure, which DFT may not use (22 atoms): 13 s on 4 vCPUs (AMD EPYC).", "r²SCAN+rVV10 single point, 2 runs (22 atoms): 8 s (54 k-points) and 11 s (3×3×3 k-mesh, spin-polarised) on 16 vCPUs.", "r²SCAN+rVV10 relaxation (22 atoms, 3×3×3 k-mesh, 5 steps): 5 s on 16 vCPUs (AMD EPYC).", "r²SCAN+rVV10 single point with band energies, 2 runs (22 atoms, 3×3×3 k-mesh): 5 s (bands at 14 k-points) and 6 s (bands at 27 k-points) on 16 vCPUs (AMD EPYC).", "Together these used 10 vCPU-minutes."]}}